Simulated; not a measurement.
{"formula": "ZnGa2SiAs4", "space_group": "I-42m", "property": "point defect", "of": {"defect": "Sn on Ga's site"}, "method": {"name": "r²SCAN supercell at one k-point, searched from several starting structures in PBEsol, corrected for its size, and set against HSE06's band edges", "program": "VASP 6.6.1, with our DFT code for the band edges and the permittivity, and pydefect 0.10.1 for the correction", "known_error": "Twenty donors' levels were 0.15 eV from measured ones on average, but the seven deeper than 0.1 eV were 0.4 off and the worst 1.4; formation energies were 0.5 eV off for Schottky and Frenkel pairs, nearly all in halides, and a like calculation of neutral oxygen vacancies was 0.8 eV off."}, "notes": ["Charges from +1 to −1 were calculated, in a supercell of 48 atoms whose images lie 10.5 Å apart. There, at one mean-value k-point, away from Γ, VASP relaxed nine defect structures with PBEsol, and then, with r²SCAN, the best at each charge that the defect held. A relaxation stops, often at its first step in the second functional, once it is predicted to gain under 4 meV more in the first or 8 meV in the second, and that gain is counted. One that runs out of steps may have up to 50 meV left. The size correction (after Kumagai and Oba) uses a static permittivity of 13.1.", "Only the nearest neighbours are listed, so longer bonds may be left out.", "The remaining notes are on the crystal's structure and ground state.", "The gap in r²SCAN is typically 20 to 30% too narrow, by our tests."], "structure": {"cell": {"a": 5.637, "c": 11.126}, "sites": [["Zn", "2a", 0, 0, 0], ["Ga", "4d", 0, 0.5, 0.25], ["Si", "2b", 0, 0, 0.5], ["As", "8i", 0.2435, 0.2435, 0.3781]], "relaxed_in": "r²SCAN", "starting_structure": "a calculated one from the Alexandria database"}, "values": {"host_band_gap_eV": 1.68, "stable_charges": [1, 0], "transition_levels": [{"charges": "+1/0", "above_valence_band_eV": 1.66, "below_conduction_band_eV": 0.02}], "formation_energy_with_fermi_level_at_valence_band_top_eV": {"+1": -0.35, "0": 1.31, "-1": 3.09}, "formation_energy_with_fermi_level_in_mid_gap_eV": 0.49, "growth_for_these_energies": {"favours_the_defect": "most", "chemical_potentials_from_elements_at_0_K_eV": {"Sn": 0.0, "Ga": -0.73}, "in_equilibrium_with": ["solid GaAs from the Materials Project", "solid SiAs (structure by analogy)", "solid ZnSnAs₂ from the Materials Project"]}, "unpaired_electrons": {"+1": 0, "0": 1}}, "ground_state": {"method": "r²SCAN", "program": "our DFT code", "energy_above_hull_meV_per_atom": 1, "magnetic_order": "none"}, "notes_on_the_results": {"notes": ["Aligned by the mean electrostatic potential, HSE06's valence-band top lies 0.19 eV below r²SCAN's, and its conduction-band bottom 0.22 eV above r²SCAN's, whose gap is 1.27 eV with the supercell's settings. Unless it is said below, a deep level stays put while those edges move, so its depth changes by that edge's shift.", "No negative state was found to be stable in the gap (though the crossing (0/−1) lies only 0.11 eV inside the conduction band).", "At a charge of +1, it has 4 As at 2.60 Å, where Ga had 4 As at 2.45 Å. At a charge of 0, with one unpaired electron and 70% of the atoms' spin on one Sn and three As, it has 4 As at 2.64 to 2.67 Å, where Ga had 4 As at 2.45 Å.", "With the Fermi level less than 0.35 eV above the valence-band top its energy is below zero, so it would form until it had pushed the Fermi level back."]}, "run_times": {"this_property": ["Our DFT code, r²SCAN single point (8 atoms, 75 k-points): 11 s on 4 vCPUs (AMD EPYC).", "Our DFT code, HSE06 single point with band energies (8 atoms, 5×5×5 k-mesh, bands at 3 k-points): 82 s on 16 vCPUs (AMD EPYC).", "Our DFT code, r²SCAN single point with band energies (8 atoms, 5×5×5 k-mesh, bands at 4 k-points): 11 s on 4 vCPUs (AMD EPYC).", "Our DFT code, r²SCAN DFPT Γ-point phonons, permittivity and Born charges with their ground state (8 atoms, 147 k-points, 8×8×8 k-mesh for the density and further k-points of its own for the field's response): 42 s on 16 vCPUs (AMD EPYC).", "pydefect, finite-size charge corrections, 12 runs: 2 to 13 s each on 4 vCPUs (AMD EPYC), summing to 50 s.", "Its runs, timed or not, include those on the perfect crystal, and any on an element, but not those behind its hull of competing phases."]}}